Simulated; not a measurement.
{"series": "The ions of Fe(CO)4L (L neutral), in the gas", "what_changes": "the ligand L", "about": "These values are gathered from the members' own records, and the series may have further members that aren't given here. A pair of members is compared in the methods that have both. The methods disagree on it if two put it in opposite orders, each by more than any stated margin, and it's otherwise too close to tell if one is within that margin. Signs are counted likewise. A percentage is null where the mean size is within the margin. Agreement between methods doesn't show that they're right.", "quantities": [{"quantity": "the vertical ionisation energy, in eV", "methods_and_checks": ["Single points in PySCF, in a triple-zeta basis with diffuse functions (quadruple zeta for CCSD(T)), on ωB97X-D3(BJ) structures, with a shared spin–orbit shift and, unless the value is vertical, zero-point energy. A member may never have been made. The check that follows covers only the members that are marked as within it. On 24 measured vertical ionisation energies of transition metals' compounds (d⁰ and d¹⁰ halides and oxides, metallocenes and two carbonyls), ωB97M-V is off by a mean of 0.22 eV (2.3%), which passes the limit of 5% that was set beforehand, as do its trends."], "members": [{"member": "Fe(C2H4)(CO)4 (L = C2H4, ethylene)", "note": "The double hybrid lies 0.95 eV outside the other functionals' range for this value. Either side may be wrong, as where one determinant describes a species badly. In B2GP-PLYP-D3(BJ), Fe(C2H4)(CO)4⁺ at the neutral's structure slid away from the electronic state that it started in.", "ωB97M-V": 8.05, "PBE0-D3(BJ)": 8.23, "r²SCAN-D4": 8.49, "B2GP-PLYP-D3(BJ)": 9.45}, {"member": "Fe(C2Me2)(CO)4 (L = C2Me2, 2-butyne)", "note": "The double hybrid lies 1.00 eV outside the other functionals' range for this value. Either side may be wrong, as where one determinant describes a species badly. In r²SCAN-D4, Fe(C2Me2)(CO)4⁺ at the neutral's structure slid away from the electronic state that it started in.", "ωB97M-V": 7.68, "PBE0-D3(BJ)": 7.84, "r²SCAN-D4": 8.01, "B2GP-PLYP-D3(BJ)": 9.01}, {"member": "Fe(CO)5 (L = CO, carbonyl)", "note": "ωB97M-V is 0.41 eV from CCSD(T) for this value, so the main value is unsure. The double hybrid lies 1.18 eV outside the other functionals' range for this value. Either side may be wrong, as where one determinant describes a species badly.", "ωB97M-V": 8.21, "PBE0-D3(BJ)": 8.44, "r²SCAN-D4": 8.72, "B2GP-PLYP-D3(BJ)": 9.9, "CCSD(T)": 8.61}, {"member": "Fe(CO)4(N2) (L = N2, dinitrogen)", "note": "The double hybrid lies 1.01 eV outside the other functionals' range for this value. Either side may be wrong, as where one determinant describes a species badly.", "ωB97M-V": 7.89, "PBE0-D3(BJ)": 8.15, "r²SCAN-D4": 8.46, "B2GP-PLYP-D3(BJ)": 9.48}, {"member": "Fe(CO)4(CNMe) (L = CNMe, methyl isocyanide)", "note": "The double hybrid lies 1.14 eV outside the other functionals' range for this value. Either side may be wrong, as where one determinant describes a species badly.", "ωB97M-V": 7.37, "PBE0-D3(BJ)": 7.59, "r²SCAN-D4": 7.85, "B2GP-PLYP-D3(BJ)": 9.0}, {"member": "Fe(CO)4(PF3) (L = PF3, trifluorophosphine)", "note": "The double hybrid lies 1.27 eV outside the other functionals' range for this value. Either side may be wrong, as where one determinant describes a species badly.", "ωB97M-V": 8.34, "PBE0-D3(BJ)": 8.52, "r²SCAN-D4": 8.73, "B2GP-PLYP-D3(BJ)": 10.0}, {"member": "Fe(CO)4(PH3) (L = PH3, phosphine)", "note": "The double hybrid lies 1.14 eV outside the other functionals' range for this value. Either side may be wrong, as where one determinant describes a species badly.", "ωB97M-V": 7.74, "PBE0-D3(BJ)": 7.91, "r²SCAN-D4": 8.17, "B2GP-PLYP-D3(BJ)": 9.31}, {"member": "Fe(CO)4(PMe3) (L = PMe3, trimethylphosphine)", "note": "The double hybrid lies 1.15 eV outside the other functionals' range for this value. Either side may be wrong, as where one determinant describes a species badly.", "ωB97M-V": 7.34, "PBE0-D3(BJ)": 7.49, "r²SCAN-D4": 7.72, "B2GP-PLYP-D3(BJ)": 8.87}, {"member": "Fe(CO)4(NH3) (L = NH3, ammine)", "note": "The double hybrid lies 0.95 eV outside the other functionals' range for this value. Either side may be wrong, as where one determinant describes a species badly.", "ωB97M-V": 7.3, "PBE0-D3(BJ)": 7.49, "r²SCAN-D4": 7.74, "B2GP-PLYP-D3(BJ)": 8.7}, {"member": "Fe(CO)4(NMe3) (L = NMe3, trimethylamine)", "note": "The double hybrid lies 0.96 eV outside the other functionals' range for this value. Either side may be wrong, as where one determinant describes a species badly.", "ωB97M-V": 7.17, "PBE0-D3(BJ)": 7.32, "r²SCAN-D4": 7.57, "B2GP-PLYP-D3(BJ)": 8.52}, {"member": "Fe(CO)4(NCMe) (L = NCMe, acetonitrile)", "note": "The double hybrid lies 1.01 eV outside the other functionals' range for this value. Either side may be wrong, as where one determinant describes a species badly.", "ωB97M-V": 7.05, "PBE0-D3(BJ)": 7.28, "r²SCAN-D4": 7.56, "B2GP-PLYP-D3(BJ)": 8.57}, {"member": "Fe(CO)4(OH2) (L = OH2, aqua)", "note": "The double hybrid lies 0.92 eV outside the other functionals' range for this value. Either side may be wrong, as where one determinant describes a species badly.", "ωB97M-V": 7.43, "PBE0-D3(BJ)": 7.63, "r²SCAN-D4": 7.9, "B2GP-PLYP-D3(BJ)": 8.82}, {"member": "Fe(CO)4(SMe2) (L = SMe2, dimethyl sulfide)", "note": "The double hybrid lies 1.06 eV outside the other functionals' range for this value. Either side may be wrong, as where one determinant describes a species badly.", "ωB97M-V": 7.33, "PBE0-D3(BJ)": 7.48, "r²SCAN-D4": 7.7, "B2GP-PLYP-D3(BJ)": 8.77}], "agreement": {"margin": 0.05, "all methods": {"on_each_member's_sign": {"agree": 13, "disagree": 0}, "on_each_pair's_order": {"agree": 66, "disagree": 1, "too_close_to_tell": 11}}, "PBE0-D3(BJ) against ωB97M-V": {"on_each_member's_sign": {"agree": 13, "disagree": 0}, "on_each_pair's_order": {"agree": 71, "disagree": 0, "too_close_to_tell": 7}, "mean_difference": 0.19, "mean_absolute_difference_as_percent_of_the_mean_size": 2.5, "mean_absolute_difference_in_changes_between_members_as_percent_of_their_mean_size": 8.7}, "r²SCAN-D4 against ωB97M-V": {"on_each_member's_sign": {"agree": 13, "disagree": 0}, "on_each_pair's_order": {"agree": 69, "disagree": 0, "too_close_to_tell": 9}, "mean_difference": 0.44, "mean_absolute_difference_as_percent_of_the_mean_size": 5.8, "mean_absolute_difference_in_changes_between_members_as_percent_of_their_mean_size": 16.4}, "B2GP-PLYP-D3(BJ) against ωB97M-V": {"on_each_member's_sign": {"agree": 13, "disagree": 0}, "on_each_pair's_order": {"agree": 67, "disagree": 1, "too_close_to_tell": 10}, "mean_difference": 1.5, "mean_absolute_difference_as_percent_of_the_mean_size": 19.7, "mean_absolute_difference_in_changes_between_members_as_percent_of_their_mean_size": 30.3}}}, {"quantity": "the adiabatic ionisation energy, in eV", "methods_and_checks": ["Single points in PySCF, in a triple-zeta basis with diffuse functions (quadruple zeta for CCSD(T)), on ωB97X-D3(BJ) structures, with a shared spin–orbit shift and, unless the value is vertical, zero-point energy. A member may never have been made. Each ion has the lowest form that any start reached. Other isomers weren't searched for, and may lie lower. The check that follows covers only the members that are marked as within it. On 23 measured adiabatic ionisation energies of transition metals' compounds (small oxides, carbonyls, Cp compounds and three monofluorides), ωB97M-V is off by a mean of 0.22 eV (2.9%), which passes the limit of 5% that was set beforehand, as do its trends."], "members": [{"member": "Fe(C2H4)(CO)4 (L = C2H4, ethylene)", "note": "The double hybrid lies 1.02 eV outside the other functionals' range for this value. Either side may be wrong, as where one determinant describes a species badly. ", "ωB97M-V": 7.12, "PBE0-D3(BJ)": 7.42, "r²SCAN-D4": 7.86, "B2GP-PLYP-D3(BJ)": 8.88}, {"member": "Fe(C2Me2)(CO)4 (L = C2Me2, 2-butyne)", "note": "The double hybrid lies 1.03 eV outside the other functionals' range for this value. Either side may be wrong, as where one determinant describes a species badly. ", "ωB97M-V": 6.7, "PBE0-D3(BJ)": 6.99, "r²SCAN-D4": 7.4, "B2GP-PLYP-D3(BJ)": 8.44}, {"member": "Fe(CO)5 (L = CO, carbonyl)", "note": "It's within the check. ωB97M-V's adiabatic ionisation energy is 0.68 eV (8%) below the measured value that our check had for this molecule. CCSD(T) is within 0.03 eV of it. ωB97M-V is 0.65 eV from CCSD(T) for this value, so the main value is unsure. Its own record has more doubts.", "ωB97M-V": 7.3, "PBE0-D3(BJ)": 7.7, "r²SCAN-D4": 8.18, "B2GP-PLYP-D3(BJ)": 9.48, "CCSD(T)": 7.95}, {"member": "Fe(CO)4(N2) (L = N2, dinitrogen)", "note": "ωB97M-V lies 0.40 eV outside the other functionals' range for this value, so the main value is unsure. In smaller compounds of transition metals where it did so, CCSD(T) usually lay towards the others. The double hybrid lies 1.05 eV outside the other functionals' range for this value. Either side may be wrong, as where one determinant describes a species badly.", "ωB97M-V": 6.9, "PBE0-D3(BJ)": 7.3, "r²SCAN-D4": 7.87, "B2GP-PLYP-D3(BJ)": 8.92}, {"member": "Fe(CO)4(CNMe) (L = CNMe, methyl isocyanide)", "note": "ωB97M-V lies 0.36 eV outside the other functionals' range for this value, so the main value is unsure. In smaller compounds of transition metals where it did so, CCSD(T) usually lay towards the others. The double hybrid lies 1.25 eV outside the other functionals' range for this value. Either side may be wrong, as where one determinant describes a species badly.", "ωB97M-V": 6.5, "PBE0-D3(BJ)": 6.86, "r²SCAN-D4": 7.31, "B2GP-PLYP-D3(BJ)": 8.55}, {"member": "Fe(CO)4(PF3) (L = PF3, trifluorophosphine)", "note": "The double hybrid lies 1.42 eV outside the other functionals' range for this value. Either side may be wrong, as where one determinant describes a species badly.", "ωB97M-V": 7.39, "PBE0-D3(BJ)": 7.68, "r²SCAN-D4": 8.09, "B2GP-PLYP-D3(BJ)": 9.5}, {"member": "Fe(CO)4(PH3) (L = PH3, phosphine)", "note": "The double hybrid lies 1.31 eV outside the other functionals' range for this value. Either side may be wrong, as where one determinant describes a species badly.", "ωB97M-V": 6.77, "PBE0-D3(BJ)": 7.07, "r²SCAN-D4": 7.49, "B2GP-PLYP-D3(BJ)": 8.8}, {"member": "Fe(CO)4(PMe3) (L = PMe3, trimethylphosphine)", "note": "The double hybrid lies 1.37 eV outside the other functionals' range for this value. Either side may be wrong, as where one determinant describes a species badly.", "ωB97M-V": 6.49, "PBE0-D3(BJ)": 6.74, "r²SCAN-D4": 7.12, "B2GP-PLYP-D3(BJ)": 8.49}, {"member": "Fe(CO)4(NH3) (L = NH3, ammine)", "note": "ωB97M-V lies 0.30 eV outside the other functionals' range for this value, so the main value is unsure. In smaller compounds of transition metals where it did so, CCSD(T) usually lay towards the others. The double hybrid lies 0.95 eV outside the other functionals' range for this value. Either side may be wrong, as where one determinant describes a species badly.", "ωB97M-V": 6.4, "PBE0-D3(BJ)": 6.7, "r²SCAN-D4": 7.15, "B2GP-PLYP-D3(BJ)": 8.11}, {"member": "Fe(CO)4(NMe3) (L = NMe3, trimethylamine)", "note": "The double hybrid lies 0.97 eV outside the other functionals' range for this value. Either side may be wrong, as where one determinant describes a species badly.", "ωB97M-V": 6.31, "PBE0-D3(BJ)": 6.56, "r²SCAN-D4": 6.99, "B2GP-PLYP-D3(BJ)": 7.96}, {"member": "Fe(CO)4(NCMe) (L = NCMe, acetonitrile)", "note": "ωB97M-V lies 0.33 eV outside the other functionals' range for this value, so the main value is unsure. In smaller compounds of transition metals where it did so, CCSD(T) usually lay towards the others. The double hybrid lies 1.03 eV outside the other functionals' range for this value. Either side may be wrong, as where one determinant describes a species badly.", "ωB97M-V": 6.16, "PBE0-D3(BJ)": 6.5, "r²SCAN-D4": 6.95, "B2GP-PLYP-D3(BJ)": 7.98}, {"member": "Fe(CO)4(OH2) (L = OH2, aqua)", "note": "The double hybrid lies 0.87 eV outside the other functionals' range for this value. Either side may be wrong, as where one determinant describes a species badly.", "ωB97M-V": 6.44, "PBE0-D3(BJ)": 6.74, "r²SCAN-D4": 7.2, "B2GP-PLYP-D3(BJ)": 8.07}, {"member": "Fe(CO)4(SMe2) (L = SMe2, dimethyl sulfide)", "note": "The double hybrid lies 1.15 eV outside the other functionals' range for this value. Either side may be wrong, as where one determinant describes a species badly.", "ωB97M-V": 6.46, "PBE0-D3(BJ)": 6.73, "r²SCAN-D4": 7.13, "B2GP-PLYP-D3(BJ)": 8.28}], "agreement": {"margin": 0.05, "all methods": {"on_each_member's_sign": {"agree": 13, "disagree": 0}, "on_each_pair's_order": {"agree": 65, "disagree": 4, "too_close_to_tell": 9}}, "PBE0-D3(BJ) against ωB97M-V": {"on_each_member's_sign": {"agree": 13, "disagree": 0}, "on_each_pair's_order": {"agree": 69, "disagree": 0, "too_close_to_tell": 9}, "mean_difference": 0.312, "mean_absolute_difference_as_percent_of_the_mean_size": 4.7, "mean_absolute_difference_in_changes_between_members_as_percent_of_their_mean_size": 12.5}, "r²SCAN-D4 against ωB97M-V": {"on_each_member's_sign": {"agree": 13, "disagree": 0}, "on_each_pair's_order": {"agree": 67, "disagree": 1, "too_close_to_tell": 10}, "mean_difference": 0.754, "mean_absolute_difference_as_percent_of_the_mean_size": 11.3, "mean_absolute_difference_in_changes_between_members_as_percent_of_their_mean_size": 23.1}, "B2GP-PLYP-D3(BJ) against ωB97M-V": {"on_each_member's_sign": {"agree": 13, "disagree": 0}, "on_each_pair's_order": {"agree": 67, "disagree": 1, "too_close_to_tell": 10}, "mean_difference": 1.89, "mean_absolute_difference_as_percent_of_the_mean_size": 28.2, "mean_absolute_difference_in_changes_between_members_as_percent_of_their_mean_size": 49.0}}}, {"quantity": "the adiabatic electron affinity, in eV", "methods_and_checks": ["Single points in PySCF, in a triple-zeta basis with diffuse functions (quadruple zeta for CCSD(T)), on ωB97X-D3(BJ) structures, with a shared spin–orbit shift and, unless the value is vertical, zero-point energy. A member may never have been made. Each ion has the lowest form that any start reached. Other isomers weren't searched for, and may lie lower. The check that follows covers only the members that are marked as within it. On 36 measured adiabatic electron affinities of transition metals' compounds (mostly oxides and carbonyls, with only two halides), ωB97M-V is off by a mean of 0.20 eV (9.8%), which passes the limit of 12% that was set beforehand, as do its trends."], "members": [{"member": "Fe(C2H4)(CO)4 (L = C2H4, ethylene)", "note": "Fe(C2H4)(CO)4⁻ has 2 stretched or broken Fe–C bonds (4.20, 4.90 Å). Without the long bonds, its pieces are C4FeO4 (Hirshfeld charge -0.95) and C2H4 (Hirshfeld charge -0.05). So this value isn't comparable with an intact ion's. The double hybrid lies 1.37 eV outside the other functionals' range for this value. Either side may be wrong, as where one determinant describes a species badly. In the reference determinant of B2GP-PLYP-D3(BJ), Fe(C2H4)(CO)4⁻ is a mixture of spins (⟨S²⟩ is 1.76, against 0.75 for a pure doublet), which makes B2GP-PLYP-D3(BJ) less sure.", "ωB97M-V": 0.93, "PBE0-D3(BJ)": 1.16, "r²SCAN-D4": 1.33, "B2GP-PLYP-D3(BJ)": -0.44}, {"member": "Fe(C2Me2)(CO)4 (L = C2Me2, 2-butyne)", "note": "Fe(C2Me2)(CO)4⁻ has 2 stretched or broken Fe–C bonds (4.39, 4.79 Å). Without the long bonds, its pieces are C4FeO4 (Hirshfeld charge -0.94) and C4H6 (Hirshfeld charge -0.06). So this value isn't comparable with an intact ion's. The double hybrid lies 1.35 eV outside the other functionals' range for this value. Either side may be wrong, as where one determinant describes a species badly. In the reference determinant of B2GP-PLYP-D3(BJ), Fe(C2Me2)(CO)4⁻ is a mixture of spins (⟨S²⟩ is 1.76, against 0.75 for a pure doublet), which makes B2GP-PLYP-D3(BJ) less sure.", "ωB97M-V": 1.05, "PBE0-D3(BJ)": 1.27, "r²SCAN-D4": 1.45, "B2GP-PLYP-D3(BJ)": -0.3}, {"member": "Fe(CO)5 (L = CO, carbonyl)", "note": "Fe(CO)5⁻ has 1 stretched or broken Fe–C bond (3.75 Å). Without the long bond, its pieces are C4FeO4 (Hirshfeld charge -0.98) and CO (Hirshfeld charge -0.02). So this value isn't comparable with an intact ion's. In PBE0-D3(BJ) and r²SCAN-D4 the first search's form of Fe(CO)5⁻ is lower than the one given, by up to 0.23 eV. The double hybrid lies 1.86 eV outside the other functionals' range for this value. Either side may be wrong, as where one determinant describes a species badly. Its own record has more doubts.", "ωB97M-V": 0.68, "PBE0-D3(BJ)": 0.71, "r²SCAN-D4": 0.83, "B2GP-PLYP-D3(BJ)": -1.18, "CCSD(T)": 0.61}, {"member": "Fe(CO)4(N2) (L = N2, dinitrogen)", "note": "Fe(CO)4(N2)⁻ has 1 stretched or broken Fe–N bond (4.20 Å). Without the long bond, its pieces are C4FeO4 (Hirshfeld charge -1.00) and N2 (Hirshfeld charge +0.00). So this value isn't comparable with an intact ion's. The double hybrid lies 1.41 eV outside the other functionals' range for this value. Either side may be wrong, as where one determinant describes a species badly. In the reference determinant of B2GP-PLYP-D3(BJ), Fe(CO)4(N2)⁻ is a mixture of spins (⟨S²⟩ is 1.72, against 0.75 for a pure doublet), which makes B2GP-PLYP-D3(BJ) less sure.", "ωB97M-V": 1.62, "PBE0-D3(BJ)": 1.78, "r²SCAN-D4": 1.94, "B2GP-PLYP-D3(BJ)": 0.22}, {"member": "Fe(CO)4(CNMe) (L = CNMe, methyl isocyanide)", "note": "Fe(CO)4(CNMe)⁻ has 1 stretched or broken Fe–C bond (6.45 Å). Without the long bond, its pieces are C4FeO4 (Hirshfeld charge -0.95) and C2H3N (Hirshfeld charge -0.05). So this value isn't comparable with an intact ion's. The double hybrid lies 1.90 eV outside the other functionals' range for this value. Either side may be wrong, as where one determinant describes a species badly. In the reference determinant of B2GP-PLYP-D3(BJ), Fe(CO)4(CNMe)⁻ is a mixture of spins (⟨S²⟩ is 1.76, against 0.75 for a pure doublet), which makes B2GP-PLYP-D3(BJ) less sure.", "ωB97M-V": 0.77, "PBE0-D3(BJ)": 0.82, "r²SCAN-D4": 0.96, "B2GP-PLYP-D3(BJ)": -1.12}, {"member": "Fe(CO)4(PF3) (L = PF3, trifluorophosphine)", "note": "In ωB97M-V the form found of Fe(CO)4(PF3)⁻ lies 0.06 eV above Fe(CO)3(PF3)⁻ and CO, so it's at best metastable, and a loose complex of those would be lower. The methods disagree on the form of Fe(CO)4(PF3)⁻: another is lower in ωB97M-V, by up to 0.15 eV. The double hybrid lies 1.22 eV outside the other functionals' range for this value. Either side may be wrong, as where one determinant describes a species badly. Its own record has more doubts.", "ωB97M-V": 0.76, "PBE0-D3(BJ)": 0.96, "r²SCAN-D4": 1.15, "B2GP-PLYP-D3(BJ)": -0.46}, {"member": "Fe(CO)4(PH3) (L = PH3, phosphine)", "note": "Fe(CO)4(PH3)⁻ has 1 stretched or broken Fe–P bond (4.41 Å). Without the long bond, its pieces are C4FeO4 (Hirshfeld charge -0.97) and PH3 (Hirshfeld charge -0.03). So this value isn't comparable with an intact ion's. The double hybrid lies 1.98 eV outside the other functionals' range for this value. Either side may be wrong, as where one determinant describes a species badly. In the reference determinant of B2GP-PLYP-D3(BJ), Fe(CO)4(PH3)⁻ is a mixture of spins (⟨S²⟩ is 1.77, against 0.75 for a pure doublet), which makes B2GP-PLYP-D3(BJ) less sure.", "ωB97M-V": 0.93, "PBE0-D3(BJ)": 1.03, "r²SCAN-D4": 1.21, "B2GP-PLYP-D3(BJ)": -1.05}, {"member": "Fe(CO)4(PMe3) (L = PMe3, trimethylphosphine)", "note": "Fe(CO)4(PMe3)⁻ has 1 stretched or broken Fe–P bond (5.05 Å). Without the long bond, its pieces are C4FeO4 (Hirshfeld charge -0.94) and C3H9P (Hirshfeld charge -0.06). So this value isn't comparable with an intact ion's. The double hybrid lies 2.19 eV outside the other functionals' range for this value. Either side may be wrong, as where one determinant describes a species badly. In the reference determinant of B2GP-PLYP-D3(BJ), Fe(CO)4(PMe3)⁻ is a mixture of spins (⟨S²⟩ is 1.77, against 0.75 for a pure doublet), which makes B2GP-PLYP-D3(BJ) less sure.", "ωB97M-V": 0.36, "PBE0-D3(BJ)": 0.4, "r²SCAN-D4": 0.53, "B2GP-PLYP-D3(BJ)": -1.83}, {"member": "Fe(CO)4(NH3) (L = NH3, ammine)", "note": "Fe(CO)4(NH3)⁻ has 1 stretched or broken Fe–N bond (3.99 Å). Without the long bond, its pieces are C4FeO4 (Hirshfeld charge -0.97) and NH3 (Hirshfeld charge -0.03). So this value isn't comparable with an intact ion's. The double hybrid lies 1.32 eV outside the other functionals' range for this value. Either side may be wrong, as where one determinant describes a species badly. In B2GP-PLYP-D3(BJ) the vertical affinity is above the adiabatic one, by up to 0.44 eV in electronic energy, which a method's own lowest structures and states couldn't give. These are single points on ωB97X-D3(BJ)'s, so at least one of the two values is poor there. Its own record has more doubts.", "ωB97M-V": 1.25, "PBE0-D3(BJ)": 1.48, "r²SCAN-D4": 1.67, "B2GP-PLYP-D3(BJ)": -0.07}, {"member": "Fe(CO)4(NMe3) (L = NMe3, trimethylamine)", "note": "Fe(CO)4(NMe3)⁻ has 1 stretched or broken Fe–N bond (5.08 Å). Without the long bond, its pieces are C4FeO4 (Hirshfeld charge -0.96) and C3H9N (Hirshfeld charge -0.04). So this value isn't comparable with an intact ion's. The double hybrid lies 1.37 eV outside the other functionals' range for this value. Either side may be wrong, as where one determinant describes a species badly. In the reference determinant of B2GP-PLYP-D3(BJ), Fe(CO)4(NMe3)⁻ is a mixture of spins (⟨S²⟩ is 1.76, against 0.75 for a pure doublet), which makes B2GP-PLYP-D3(BJ) less sure.", "ωB97M-V": 1.07, "PBE0-D3(BJ)": 1.36, "r²SCAN-D4": 1.49, "B2GP-PLYP-D3(BJ)": -0.3}, {"member": "Fe(CO)4(NCMe) (L = NCMe, acetonitrile)", "note": "Fe(CO)4(NCMe)⁻ has 1 stretched or broken Fe–N bond (6.52 Å). Without the long bond, its pieces are C4FeO4 (Hirshfeld charge -0.95) and C2H3N (Hirshfeld charge -0.05). So this value isn't comparable with an intact ion's. The methods disagree on the form of Fe(CO)4(NCMe)⁻: another is lower in B2GP-PLYP-D3(BJ), by up to 0.56 eV. The double hybrid lies 1.45 eV outside the other functionals' range for this value. Either side may be wrong, as where one determinant describes a species badly. Its own record has more doubts.", "ωB97M-V": 1.51, "PBE0-D3(BJ)": 1.69, "r²SCAN-D4": 1.88}, {"member": "Fe(CO)4(OH2) (L = OH2, aqua)", "note": "Fe(CO)4(OH2)⁻ has 1 stretched or broken Fe–O bond (4.42 Å). Without the long bond, its pieces are C4FeO4 (Hirshfeld charge -0.94) and OH2 (Hirshfeld charge -0.06). So this value isn't comparable with an intact ion's. The double hybrid lies 1.06 eV outside the other functionals' range for this value. Either side may be wrong, as where one determinant describes a species badly. In the reference determinant of B2GP-PLYP-D3(BJ), Fe(CO)4(OH2)⁻ is a mixture of spins (⟨S²⟩ is 1.75, against 0.75 for a pure doublet), which makes B2GP-PLYP-D3(BJ) less sure.", "ωB97M-V": 1.88, "PBE0-D3(BJ)": 2.2, "r²SCAN-D4": 2.39, "B2GP-PLYP-D3(BJ)": 0.82}, {"member": "Fe(CO)4(SMe2) (L = SMe2, dimethyl sulfide)", "note": "Fe(CO)4(SMe2)⁻ has 1 stretched or broken C–S bond (3.26 Å) and 1 new C–C contact at a bonding distance (1.53 Å). So this value isn't comparable with an intact ion's. That form came from a start with a ligand already split, which anions with most other ligands didn't have. The double hybrid lies 1.35 eV outside the other functionals' range for this value. Either side may be wrong, as where one determinant describes a species badly. In the reference determinant of B2GP-PLYP-D3(BJ), Fe(CO)4(SMe2)⁻ is a mixture of spins (⟨S²⟩ is 1.07, against 0.75 for a pure doublet), which makes B2GP-PLYP-D3(BJ) less sure.", "ωB97M-V": 1.36, "PBE0-D3(BJ)": 1.46, "r²SCAN-D4": 1.46, "B2GP-PLYP-D3(BJ)": 0.0}]}, {"quantity": "the peak of the total cross section for ionisation by electrons, in Å²", "methods_and_checks": ["The binary-encounter-Bethe (BEB) model, on PySCF's Hartree–Fock orbitals with its threshold moved to DFT's ionisation energy, or on G₀W₀'s levels from ωB97X-D3(BJ). Both have core potentials beyond Ne. On 1 measured peak cross section of a transition metal's compound, BEB on Hartree–Fock's levels is off by 0.30 Å² (2.0%), but that is too few to judge."], "members": [{"member": "Fe(C2H4)(CO)4 (L = C2H4, ethylene)", "BEB on Hartree–Fock's levels": 17.5, "BEB on G₀W₀'s levels": 21.4}, {"member": "Fe(C2Me2)(CO)4 (L = C2Me2, 2-butyne)", "BEB on Hartree–Fock's levels": 22.0, "BEB on G₀W₀'s levels": 26.3}, {"member": "Fe(CO)5 (L = CO, carbonyl)", "BEB on Hartree–Fock's levels": 15.4, "BEB on G₀W₀'s levels": 18.3}, {"member": "Fe(CO)4(N2) (L = N2, dinitrogen)", "BEB on Hartree–Fock's levels": 15.7, "BEB on G₀W₀'s levels": 18.6}, {"member": "Fe(CO)4(CNMe) (L = CNMe, methyl isocyanide)", "BEB on Hartree–Fock's levels": 19.1, "BEB on G₀W₀'s levels": 22.8}, {"member": "Fe(CO)4(PF3) (L = PF3, trifluorophosphine)", "BEB on Hartree–Fock's levels": 17.3, "BEB on G₀W₀'s levels": 21.1}, {"member": "Fe(CO)4(PH3) (L = PH3, phosphine)", "BEB on Hartree–Fock's levels": 17.3, "BEB on G₀W₀'s levels": 20.5}, {"member": "Fe(CO)4(PMe3) (L = PMe3, trimethylphosphine)", "BEB on Hartree–Fock's levels": 24.4, "BEB on G₀W₀'s levels": 28.9}, {"member": "Fe(CO)4(NH3) (L = NH3, ammine)", "BEB on Hartree–Fock's levels": 16.6, "BEB on G₀W₀'s levels": 19.9}, {"member": "Fe(CO)4(NMe3) (L = NMe3, trimethylamine)", "BEB on Hartree–Fock's levels": 23.3, "BEB on G₀W₀'s levels": 27.6}, {"member": "Fe(CO)4(NCMe) (L = NCMe, acetonitrile)", "BEB on Hartree–Fock's levels": 19.5, "BEB on G₀W₀'s levels": 23.2}, {"member": "Fe(CO)4(OH2) (L = OH2, aqua)", "BEB on Hartree–Fock's levels": 15.5, "BEB on G₀W₀'s levels": 19.0}, {"member": "Fe(CO)4(SMe2) (L = SMe2, dimethyl sulfide)", "BEB on Hartree–Fock's levels": 21.4, "BEB on G₀W₀'s levels": 25.9}], "agreement": {"BEB on G₀W₀'s levels against BEB on Hartree–Fock's levels": {"on_each_member's_sign": {"agree": 13, "disagree": 0}, "on_each_pair's_order": {"agree": 76, "disagree": 1, "too_close_to_tell": 1}, "mean_difference": 3.73, "mean_absolute_difference_as_percent_of_the_mean_size": 19.8, "mean_absolute_difference_in_changes_between_members_as_percent_of_their_mean_size": 18.7}}}, {"quantity": "the mean static electronic polarisability, in Å³", "methods_and_checks": ["ωB97M-V without its VV10 term, in PySCF, with all electrons in x2c-TZVPPall and diffuse functions. The polarisability is the electronic part alone, from the dipole in small static fields. The check that follows covers only the members that are marked as within it. On 16 measured polarisabilities (of hydrides, halides, three metallocenes and OsO4), ωB97M-V is off by a mean of 0.31 Å³ (3.6%), which passes the limit of 6% that was set beforehand, as do its trends."], "members": [{"member": "Fe(C2H4)(CO)4 (L = C2H4, ethylene)", "ωB97M-V": 16.6}, {"member": "Fe(C2Me2)(CO)4 (L = C2Me2, 2-butyne)", "ωB97M-V": 20.2}, {"member": "Fe(CO)5 (L = CO, carbonyl)", "ωB97M-V": 15.2}, {"member": "Fe(CO)4(N2) (L = N2, dinitrogen)", "ωB97M-V": 15.5}, {"member": "Fe(CO)4(CNMe) (L = CNMe, methyl isocyanide)", "ωB97M-V": 18.5}, {"member": "Fe(CO)4(PF3) (L = PF3, trifluorophosphine)", "ωB97M-V": 16.4}, {"member": "Fe(CO)4(PH3) (L = PH3, phosphine)", "ωB97M-V": 17.2}, {"member": "Fe(CO)4(PMe3) (L = PMe3, trimethylphosphine)", "ωB97M-V": 22.2}, {"member": "Fe(CO)4(NH3) (L = NH3, ammine)", "ωB97M-V": 15.3}, {"member": "Fe(CO)4(NMe3) (L = NMe3, trimethylamine)", "ωB97M-V": 20.1}, {"member": "Fe(CO)4(NCMe) (L = NCMe, acetonitrile)", "ωB97M-V": 18.5}, {"member": "Fe(CO)4(OH2) (L = OH2, aqua)", "ωB97M-V": 14.7}, {"member": "Fe(CO)4(SMe2) (L = SMe2, dimethyl sulfide)", "ωB97M-V": 20.2}]}]}